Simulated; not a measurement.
{"formula": "CuMn3O8", "space_group": "R-3m", "property": "electric field gradients and quadrupole couplings", "method": {"name": "r²SCAN+U+rVV10 (U = 3 eV on Cu and 1.7 eV on Mn)", "program": "dft", "known_error": "In our tests on 74 crystals, none a known magnet or with a U, 83 quadrupole couplings lay typically 10% from the measured ones, but small ones can be far off, and in four salts with nearly degenerate d orbitals Fe's Mössbauer splittings were mostly 1.6 to 3 times too large."}, "notes": ["The gradients are for atoms at rest. Vzz is the tensor's principal value of largest size. A coupling is the size of eQVzz/h, for the isotope's tabulated quadrupole moment Q (Stone, IAEA, INDC(NDS)-0833, 2021). A site's number counts its element's sites in the structure's order.", "The gradients are those of the magnetic state, whose order, uneven filling of the orbitals or slight distortion can give a site a gradient or an asymmetry that the structure's symmetry forbids. Where it makes a site's atoms differ, the largest is given. An NQR line leaves out the hyperfine field of that order, which would split it.", "The remaining notes are on the crystal's structure and ground state.", "r²SCAN+U+rVV10 can choose the wrong magnetic order, or give one to a crystal that really has none."], "caution": "Some of these results are doubtful; see the notes after them.", "values": {"sites": {"Cu": {"Vzz_1e21_V_per_m2": -1.47, "asymmetry": 0.0, "Vzz_axis": "along c", "isotope": "63Cu", "quadrupole_coupling_size_MHz": 7.85, "highest_NQR_line_MHz": 3.92}, "Mn": {"Vzz_1e21_V_per_m2": 2.08, "asymmetry": 0.08, "isotope": "55Mn", "quadrupole_coupling_size_MHz": 16.6, "highest_NQR_line_MHz": 4.98}, "O1": {"Vzz_1e21_V_per_m2": -3.51, "asymmetry": 0.0, "isotope": "17O", "quadrupole_coupling_size_MHz": 2.18, "highest_NQR_line_MHz": 0.653}, "O2": {"Vzz_1e21_V_per_m2": 5.85, "asymmetry": 0.75, "isotope": "17O", "quadrupole_coupling_size_MHz": 3.62, "highest_NQR_line_MHz": 0.997}}}, "structure": {"cell": {"a": 5.73, "c": 13.105}, "sites": [["Cu", "3a", 0, 0, 0], ["Mn", "9e", 0.5, 0, 0], ["O", "6c", 0, 0, 0.2608], ["O", "18h", 0.1642, 0.8358, 0.5941]], "relaxed_in": "r²SCAN+U+rVV10 (U = 3 eV on Cu and 1.7 eV on Mn)", "starting_structure": "a calculated one from the Alexandria database"}, "ground_state": {"method": "r²SCAN+U+rVV10", "program": "dft", "energy_above_hull_meV_per_atom": 187, "magnetic_order": "ferrimagnetic", "kind_of_order_is_decided_in_this_method": false}, "notes_on_the_results": {"notes": ["By Löwdin's projections, Cu's d orbitals hold 9.05 electrons, and dxy + dx²−y² − (dxz + dyz)/2 − dz² is −0.09, with z along the axis of Vzz. These counts move charge from anions to cations, so they compare only between sites with like neighbours, and to about 0.03 electron. A positive imbalance makes Vzz more positive, but uneven p orbitals, which aren't counted, often outweigh it.", "At Mn, O1 and O2, a coarser mesh of k-points may change the gradient by up to a quarter, or by 0.04 × 10²¹ V/m² where it is small.", "The remaining notes are on the crystal's structure and ground state.", "The magnetic order is undecided, since the lowest states are too close to rank with confidence.", "The Cu ions lie on a symmetry axis and, by a rough count from the net moment, may have their d level partly filled, and no run started from a Jahn–Teller distortion that alternates from ion to ion. So r²SCAN+U+rVV10 could have missed a gap that needs such a distortion, or an order of the orbitals or charges.", "The electrons with a U may settle in several states, and this is the lowest that a search found in this cell.", "The crystal comes out as a metal with its U, which suits insulators: a U favours moments, and an order of charges or orbitals that would open a gap can be missed."]}, "run_times": {"this_property": ["r²SCAN+U+rVV10 single point with electric field gradients, 2 runs (12 atoms, spin-polarised): 20 s (9×9×9 k-mesh) and 41 s (12×12×12 k-mesh) on 16 vCPUs (AMD EPYC).", "r²SCAN+U+rVV10 single point (12 atoms, 784 k-points, spin-polarised): 34 s on 16 vCPUs (AMD EPYC).", "Together these used 25 vCPU-minutes."]}}